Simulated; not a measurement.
{"formula": "ZrTiIr2As2", "space_group": "Pm", "property": "effective masses", "method": {"name": "r²SCAN without spin–orbit coupling or phonons, as the bare bands' conductivity masses, averaged over each edge's carriers at 300 K", "program": "The DFT code and BoltzTraP2 26.3.1", "known_error": "In our tests against HSE06 with spin–orbit coupling, r²SCAN's mean masses were 8% off for the electrons of 12 semiconductors and 13% off for the holes of nine, which were mostly too light."}, "notes": ["A carrier's mass is the harmonic mean over directions.", "The distance to the next band is the least at one k-point, among the states within 0.1 eV of the edge.", "Spin–orbit coupling on its heavy atoms can change the masses markedly.", "The remaining notes are on the crystal's structure and ground state.", "With spin–orbit coupling a gap in r²SCAN is usually too narrow, so it needn't be nearer the real one than the gap without."], "caution": "The crystal's structure or ground state is in some doubt; see the notes after the results.", "structure": {"cell": {"a": 8.51, "b": 4.253, "c": 12.754, "beta": 109.44}, "sites": [["Zr", "1a", 0, 0, 0], ["Zr", "1a", 0.2512, 0, 0.4964], ["Zr", "1a", 0.5031, 0, 0.9989], ["Zr", "1b", 0.1236, 0.5, 0.7458], ["Ti", "1a", 0.7466, 0, 0.4942], ["Ti", "1b", 0.3778, 0.5, 0.2491], ["Ti", "1b", 0.6262, 0.5, 0.7442], ["Ti", "1b", 0.8749, 0.5, 0.2503], ["Ir", "1a", 0.1877, 0, 0.8737], ["Ir", "1a", 0.4425, 0, 0.369], ["Ir", "1a", 0.6862, 0, 0.8655], ["Ir", "1a", 0.93, 0, 0.3709], ["Ir", "1b", 0.0662, 0.5, 0.1317], ["Ir", "1b", 0.3231, 0.5, 0.6247], ["Ir", "1b", 0.568, 0.5, 0.13], ["Ir", "1b", 0.8035, 0.5, 0.616], ["As", "1a", 0.126, 0, 0.2507], ["As", "1a", 0.3786, 0, 0.7472], ["As", "1a", 0.6268, 0, 0.249], ["As", "1a", 0.8699, 0, 0.7421], ["As", "1b", 0.2525, 0.5, 0.0027], ["As", "1b", 0.5012, 0.5, 0.4933], ["As", "1b", 0.7513, 0.5, 0.9978], ["As", "1b", 0.9954, 0.5, 0.495]], "relaxed_in": "r²SCAN", "starting_structure": "a calculated one from the Open Quantum Materials Database"}, "values": {"electron_mass_mₑ": 0.21, "electron_masses_by_direction_mₑ": {"along b": 0.22, "across that direction": 0.21}, "electron_density_of_states_mass_mₑ": 0.19, "effective_density_of_conduction_states_at_300_K_per_cm3": 2.1e+18, "conduction_bottom_at": "Γ", "distance_to_the_next_conduction_band_eV": 0.47, "hole_mass_mₑ": 0.65, "hole_masses_by_direction_mₑ": {"at 7° from a": 0.6, "along b": 0.66, "at 7° from the normal to the ab plane": 0.68}, "hole_density_of_states_mass_mₑ": 2.1, "effective_density_of_valence_states_at_300_K_per_cm3": 7.7e+19, "valence_top_at": "Γ", "distance_to_the_next_valence_band_eV": 0.0}, "ground_state": {"method": "r²SCAN", "program": "dft", "energy_above_hull_meV_per_atom": 11, "magnetic_order": "none"}, "notes_on_the_results": {"notes": ["The remaining notes are on the crystal's structure and ground state.", "The ground state's band edges weren't searched for again with spin–orbit coupling, so its gap with that may be too wide.", "At its size, the gap in r²SCAN is typically 20 to 40% too narrow, by our tests, and can be under half the real one."]}, "run_times": {"this_property": ["r²SCAN single point with band energies, 6 runs (24 atoms, 60 k-points): from 30 s (bands at 39 k-points) to 3.7 min (bands at 320 k-points) on 16 vCPUs (AMD EPYC), summing to 16 min.", "BoltzTraP2, band interpolation and Boltzmann transport (24 atoms, 10 bands, 772 irreducible k-points): 32 s on 4 vCPUs (AMD EPYC).", "Together these used 4.2 vCPU-hours."]}}